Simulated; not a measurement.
{"formula": "Y4Ni3Si", "space_group": "Pmm2", "property": "relaxed structure and formation energy", "method": {"name": "r²SCAN", "program": "dft", "known_error": "On alloys and other crystals with few anions or none in our tests, it missed measured formation enthalpies by 0.05 eV per atom and volumes by 1.5% on average. Its competing phases and elements may have used any of our builds. Put on one zero, their energies agreed within 0.13 meV per atom in nine of ten, but about one magnetic run in fifty ended in another state."}, "notes": ["A learned potential took the relaxation's first steps, and DFT finished it. No distortion of lower symmetry was looked for, except any that an order of spins or orbitals brings, so the crystal may be unstable against one.", "The hull is built from a list of measured and predicted phases of these elements, in the same method. Most of those were relaxed by a learned potential and then loosely by DFT, which in a few left the potential's cell as it was.", "In our tests the cohesive energies of 22 transition metals missed by 0.4 eV per atom on average, and a compound carries its elements' errors in proportion.", "The states at the Fermi level are averaged over about 0.1 eV.", "A label such as Y1 counts that element's sites, in the structure's order.", "The formation energy is relative to hcp Y (ferromagnetic in r²SCAN, unlike the real metal; the moments lower that metal by about 40 meV per Y atom), ferromagnetic fcc Ni and diamond Si.", "Our list of phases has no other structure of this formula, so none was compared."], "values": {"formation_energy_eV_per_atom": -0.507, "energy_above_hull_meV_per_atom": 30, "cohesive_energy_eV_per_atom": 4.9, "band_gap_eV": 0.0, "states_at_fermi_level_per_eV_per_atom": 0.69, "unenhanced_sommerfeld_coefficient_mJ_per_K2_per_mol_of_atoms": 1.63, "density_g_per_cm3": 5.6, "volume_Å3_per_atom": 20.76, "magnetic_order": "none", "dimensions_of_bonding": 3, "is_polar": true, "nearest_neighbours_Å": {"Ni–Ni": 2.43, "Ni–Si": 2.44, "Y–Ni": 2.89}, "neighbours": {"Y1": "3 Ni (2 at 2.93 and 1 at 3.04 Å), 4 Si at 2.93 Å and 6 Y (2 at 3.58 and 4 at 3.64 Å)", "Y2": "5 Ni (4 at 2.94 and 1 at 3.04 Å), 2 Si at 2.94 Å and 6 Y (2 at 3.58 and 4 at 3.61 Å)", "Y3": "7 Ni (2 at 2.92, 4 at 2.94 and 1 at 3.05 Å) and 6 Y (2 at 3.53 and 4 at 3.61 Å)", "Y4": "6 Ni (2 at 2.89 and 4 at 2.92 Å), 1 Si at 3.08 Å and 6 Y (2 at 3.53 and 4 at 3.64 Å)", "Ni1 and Ni2": "2 Ni at 2.43 Å (112° apart) and 7 Y at 2.89 to 3.04 Å", "Ni3": "2 Si at 2.44 Å (111° apart) and 7 Y (2 at 2.93, 4 at 2.94 and 1 at 3.05 Å)", "Si": "2 Ni at 2.44 Å (111° apart) and 7 Y (4 at 2.93, 2 at 2.94 and 1 at 3.08 Å)"}, "shortest_distances_of_other_pairs_Å": {"Si–Si": 3.97}, "lowest_mixture_of_other_formulas": [{"formula": "YNi", "space_group": "Pnma", "share_of_atoms": 0.625, "formation_energy_eV_per_atom": -0.374, "structure_is_from": "the Materials Project"}, {"formula": "Y3NiSi2", "space_group": "Pnma", "share_of_atoms": 0.375, "formation_energy_eV_per_atom": -0.809, "structure_is_by_analogy": true}], "energy_above_that_mixture_meV_per_atom": 30}, "structure": {"cell": {"a": 3.967, "b": 4.027, "c": 10.397}, "sites": [["Y", "1a", 0, 0, 0], ["Y", "1b", 0, 0.5, 0.2845], ["Y", "1c", 0.5, 0, 0.5005], ["Y", "1d", 0.5, 0.5, 0.7791], ["Ni", "1a", 0, 0, 0.7072], ["Ni", "1b", 0, 0.5, 0.5769], ["Ni", "1c", 0.5, 0, 0.2073], ["Si", "1d", 0.5, 0.5, 0.0752]], "relaxed_in": "r²SCAN", "before_relaxation": {"source": "a calculated one from the Alexandria database", "space_group": "Pmm2", "cell": {"a": 3.995, "b": 4.034, "c": 10.394}, "sites": [["Y", "1a", 0, 0, 0], ["Y", "1b", 0, 0.5, 0.2863], ["Y", "1c", 0.5, 0, 0.501], ["Y", "1d", 0.5, 0.5, 0.7807], ["Ni", "1a", 0, 0, 0.7104], ["Ni", "1b", 0, 0.5, 0.5752], ["Ni", "1c", 0.5, 0, 0.21], ["Si", "1d", 0.5, 0.5, 0.0763]]}}, "notes_on_the_results": {"notes": ["The relaxed crystal is itself among the listed phases, one built by analogy with a form of Er₄Ni₃Si.", "No lower state came from starting with parallel or opposed spins."]}, "run_times": {"relaxation_and_ground_state": ["The learned potential PET-OMat, first guess at the structure, which DFT may not use (8 atoms): 8 s on 4 vCPUs (Intel Xeon).", "r²SCAN single point, 11 runs (8 atoms): from 9 s (196 k-points, light settings) to 35 s (196 k-points, spin-polarised, light settings) on 4 vCPUs (AMD EPYC), summing to 4.3 min.", "r²SCAN single point, 2 runs (16 atoms, spin-polarised, light settings): 24 s (100 k-points) and 33 s (120 k-points) on 16 vCPUs (AMD EPYC).", "r²SCAN relaxation (8 atoms, 240 k-points, 6 steps): 13 s on 16 vCPUs (AMD EPYC).", "r²SCAN single point with band energies (8 atoms, 288 k-points, bands at 261 k-points): 13 s on 16 vCPUs (AMD EPYC).", "Together these used 40 vCPU-minutes."]}}